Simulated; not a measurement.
{"formula": "ZrPdAl", "space_group": "Pnma", "property": "Bader charges", "method": {"name": "r²SCAN, with Bader's analysis of the density", "program": "our DFT code", "known_error": "In our tests on over 100 crystals, our DFT code's and VASP's mean charges of an element differed by 0.01 e in the median, and by about 0.3 e at most, in perchlorates, where our DFT code's match a calculation with all the electrons."}, "notes": ["A Bader charge is not an oxidation state: in a salt it's usually smaller, and in an alloy it also counts how the atoms share the space.", "Our own script averages the atoms' charges, and gives any maximum of the density on a bond between two like atoms of a non-metal or metalloid to those atoms.", "Electrons between the atoms, as in an electride, count as an atom's unless the density has a maximum there."], "caution": "The crystal's structure or ground state is in some doubt; see the notes after the results.", "values": {"mean_charges_e": {"Zr": 1.41, "Pd": -2.27, "Al": 0.86}, "mean_basin_volumes_Å3": {"Zr": 15.8, "Pd": 25.6, "Al": 11.4}}, "structure": {"cell": {"a": 6.794, "b": 4.07, "c": 7.629}, "sites": [["Zr", "4c", 0.0118, 0.25, 0.1839], ["Pd", "4c", 0.1522, 0.25, 0.5688], ["Al", "4c", 0.2817, 0.25, 0.8869]], "relaxed_in": "r²SCAN", "starting_structure": "a calculated one from the Open Quantum Materials Database"}, "ground_state": {"method": "r²SCAN", "program": "our DFT code", "energy_above_hull_meV_per_atom": 58, "magnetic_order": "ferromagnetic"}, "notes_on_the_results": {"notes": ["The remaining notes are on the crystal's structure and ground state.", "The crystal lies 58 meV per atom above another structure of this formula, one built by analogy with a form of ZrPtAl, in space group P-62c.", "DFT often gives a metal weak moments that the real one lacks, so this one's may not be real."]}, "run_times": {"this_property": ["Our DFT code, r²SCAN single point with Bader charges (12 atoms, 450 k-points, spin-polarised): 25 s on 16 vCPUs (AMD EPYC)."]}}